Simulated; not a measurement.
{"formula": "NaLiIrCl6", "space_group": "P-31c", "property": "orbital make-up of the electronic states", "method": {"name": "r²SCAN, with Löwdin's projections of the states", "program": "our DFT code", "known_error": "In our tests on 61 crystals, our DFT code and VASP agreed within 0.05 eV on a centre and 1 point on a share nine times in ten, but another choice of orbitals often changes a share by 10 to 60% of itself, and typically moves a centre by 0.1 eV, or by 0.3 for an early metal's d and 0.7 for a metal's p."}, "notes": ["Our DFT code projects the states on free atoms' orbitals, made orthogonal by Löwdin's method, and our own script averages over energy, so counts and shares are approximate.", "A shell's centre is the mean energy of the middle 80% of its filled states, over all its element's atoms, and its marks are the means around their 10% and 90% points. Its count includes its share of the bonds, so a formally empty shell has one too.", "Energies are from the Fermi level, and states are counted down to −12 eV, or −17 for Cl 3p. A shell may have gaps between its marks, so its centre is a mean and needn't be a level. Weight in a distant band can pull a mark far out, and the centre too.", "Densities of states are of both spins, and are converged to about 5%, except beside narrow peaks and in dips. Those at the Fermi level are averaged over about 0.1 eV, so beside a steep edge they take in its tail.", "The rest of the states lies in shells that aren't named, such as most elements' outer s, or in no orbital, as between the atoms. Most metals' empty p shells aren't projected on, so their neighbours' counts and shares take in part of that weight.", "These states are calculated without spin–orbit coupling, which would split Ir 5d.", "The remaining notes are on the crystal's structure and ground state.", "The ground state's two gaps alone don't show whether spin–orbit coupling has inverted the bands.", "Without a U, r²SCAN can turn an insulating oxide or halide with moments into a metal.", "The magnetic orders were compared without spin–orbit coupling, which is strong on Ir, and can change which is lowest.", "r²SCAN can give a metal moments that are too large, or that the real one lacks, and can choose the wrong order."], "caution": "The crystal's structure or ground state is in some doubt; see the notes after the results.", "values": {"filled_shells": {"Ir 5d": {"electrons_per_atom": 7.1, "centre_eV": -3.07, "lower_mark_eV": -5.2, "upper_mark_eV": -0.2}, "Cl 3p": {"electrons_per_atom": 5.4, "centre_eV": -2.62, "lower_mark_eV": -4.9, "upper_mark_eV": -1.0}}, "states_at_the_fermi_level_per_eV_per_atom": 0.3, "mean_states_per_eV_per_atom_in_ranges_from_the_fermi_level": {"−1.5 to 0 eV": 0.75, "−0.3 to 0 eV": 0.71, "0 to 0.3 eV": 0.32, "0 to 1.5 eV": 0.074}, "shares_at_the_fermi_level_percent": {"Ir 5d": 53, "Cl 3p": 45, "the rest": 2}, "states_at_the_fermi_level_per_eV_per_atom_of_its_element": {"Ir 5d": 1.44, "Cl 3p": 0.2}}, "structure": {"cell": {"a": 6.333, "c": 11.803}, "sites": [["Na", "2b", 0, 0, 0], ["Li", "2c", "1/3", "2/3", 0.25], ["Ir", "2d", "2/3", "1/3", 0.25], ["Cl", "12i", 0.0249, 0.3719, 0.637]], "relaxed_in": "r²SCAN", "starting_structure": "a calculated one from the Alexandria database"}, "ground_state": {"method": "r²SCAN", "program": "our DFT code", "energy_above_hull_meV_per_atom": 15, "magnetic_order": "ferromagnetic", "kind_of_order_is_decided_in_this_method": false}, "notes_on_the_results": {"notes": ["Within 1.5 eV of the Fermi level the density of states, per eV and atom and averaged over about 0.1 eV, is highest (1.72) at −1.35 eV. It stays above half of that from −2.48 to −1.18 eV, which reaches beyond those 1.5 eV. Within 1.5 eV of the Fermi level it is lowest (0.000) at +1.40 eV.", "The remaining notes are on the crystal's structure and ground state.", "The magnetic order is undecided, since the lowest states are too close to rank with confidence.", "The Ir ions lie on a symmetry axis and, by a rough count from the net moment, may have their d level partly filled. Uniform strains that split it led to no clearly lower state, but no run started from a Jahn–Teller distortion that alternates from ion to ion. So r²SCAN could have missed a gap that needs such a distortion, or an order of the orbitals or charges.", "Spin–orbit coupling takes the ground state's largest spin moment from 0.51 to 0.30 μB."]}, "run_times": {"this_property": ["Our DFT code, r²SCAN single point with density of states (18 atoms, 147 k-points, 864-point k-mesh for the density of states, spin-polarised): 76 s on 16 vCPUs (Intel Xeon)."]}}